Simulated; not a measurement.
{"series": "A surface atom takes a neighbour's end group (the surface: Si(100)-(2×1), with one F on each dimer atom; the site: 1; the atom's end groups: F₃; the atom's bonds to the solid: 1; the earlier steps: 2 × F₂; the group that moves: F)", "what_changes": "the reacting element", "about": "These values are gathered from the members' own records, and the series may have further members that aren't given here. A pair of members is compared in the methods that have both. The methods disagree on it if two put it in opposite orders, each by more than any stated margin, and it's otherwise too close to tell if one is within that margin. Signs are counted likewise. A percentage is null where the mean size is within the margin. Agreement between methods doesn't show that they're right.", "quantities": [{"quantity": "the reaction energy, in eV", "methods_and_checks": ["Plane-wave PAW DFT on slabs in VASP 6.6.1, with no zero-point terms. A learned potential proposed the structures, r²SCAN+rVV10 converged them, and any other method is a single point on those. Against seven measured activation energies of eliminations from silanes, halodisilanes and germanes in the gas, r²SCAN+rVV10 with zero-point terms was off by 0.18 eV on average (8%), and missed our mark on the changes between like reactions (0.28 eV off, or about 100% of their mean size). On those molecules ωB97M-V (7%) and CCSD(T) (5%) met our marks. Taking SiF₂, SiCl₂, GeCl₂ or GeBr₂ out of a whole dimer on a perfect (100) terrace needed about twice the energy that their measured desorption temperatures imply (2.1 eV or 93% more, for an assumed prefactor of 10¹⁴ per second), which missed our mark, so a real face probably loses them by another route. These checks, and any counts of repeated searches, are from calculations in our DFT code, another code. The quickest 26 of 28 steps that were searched afresh in both codes had the same sort of outcome, though in one a search found only a part of the path. Their r²SCAN+rVV10 barriers and other energies differed by a mean 0.018 eV (under 2%), and by at most 0.05 eV but for two reaction energies (0.13 and 0.28 eV), whose searches probably found different products. The other 2 weren't compared. RPBE has no dispersion term, so can put a state that dispersion binds, as it does a large adsorbed molecule, far too high. The methods' agreement is therefore also counted without it."], "members": [{"member": "C", "note": "Earlier steps left its group in a pit, and the value includes the relief of any strain there.", "r²SCAN+rVV10": 2.11, "HSE06-D3(BJ)": 1.7, "rev-vdW-DF2": 1.76, "RPBE": 0.78}, {"member": "Sn", "note": "Earlier steps left its group in a pit, and the value includes the relief of any strain there.", "r²SCAN+rVV10": 3.2, "HSE06-D3(BJ)": 3.03, "rev-vdW-DF2": 2.76, "RPBE": 1.4}], "agreement": {"margin": 0.03, "all methods but RPBE": {"on_each_member's_sign": {"agree": 2, "disagree": 0}, "on_each_pair's_order": {"agree": 1, "disagree": 0}}, "all methods": {"on_each_member's_sign": {"agree": 2, "disagree": 0}, "on_each_pair's_order": {"agree": 1, "disagree": 0}}, "HSE06-D3(BJ) against r²SCAN+rVV10": {"on_each_member's_sign": {"agree": 2, "disagree": 0}, "on_each_pair's_order": {"agree": 1, "disagree": 0}, "mean_difference": -0.29, "mean_absolute_difference_as_percent_of_the_mean_size": 10.9, "mean_absolute_difference_in_changes_between_members_as_percent_of_their_mean_size": 22.0}, "rev-vdW-DF2 against r²SCAN+rVV10": {"on_each_member's_sign": {"agree": 2, "disagree": 0}, "on_each_pair's_order": {"agree": 1, "disagree": 0}, "mean_difference": -0.395, "mean_absolute_difference_as_percent_of_the_mean_size": 14.9, "mean_absolute_difference_in_changes_between_members_as_percent_of_their_mean_size": 8.3}, "RPBE against r²SCAN+rVV10": {"on_each_member's_sign": {"agree": 2, "disagree": 0}, "on_each_pair's_order": {"agree": 1, "disagree": 0}, "mean_difference": -1.56, "mean_absolute_difference_as_percent_of_the_mean_size": 58.9, "mean_absolute_difference_in_changes_between_members_as_percent_of_their_mean_size": 43.1}}}]}